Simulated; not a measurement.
{"formula": "Sr2CoSbO6", "space_group": "I4/mmm", "property": "Mössbauer parameters", "of": {"nucleus": "121Sb"}, "method": {"name": "r²SCAN", "program": "dft", "known_error": "In our tests its isomer shifts missed 16 measured ones by 0.5 mm/s on average, and its quadrupole couplings missed 83 measured ones of various elements, three of them Sb's, by 10% in the median."}, "notes": ["The parameters are for atoms at rest. Velocities are for the γ ray of 37.13 keV. They are calculated without the U, on the structure and in the magnetic order that r²SCAN+U gave. The coupling is eQVzz, for the ground level's tabulated quadrupole moment Q of −543 mb (Stone, IAEA, INDC(NDS)-0833, 2021).", "The hyperfine field rests on the calculated magnetic order, leaves out its orbital and dipolar parts, and isn't given as a value. At Sb in Pd₂MnSb it was 15% too large (Phys. Rev. C 13, OSTI 7362589).", "The isomer shift is against InSb, from the density at the nucleus by a straight line that is fitted to the measured shifts of 16 sites. In our tests that line put InSb itself at +0.47 mm/s, and not at zero. How well it ranks similar crystals hasn't been tested.", "Spin–orbit coupling is left out, which can move the gradients at and beside Sb. In our tests it moved some heavy elements' by next to nothing, and Bi's in Bi₂Se₃ by over half.", "The gradients are those of the magnetic state, whose order, uneven filling of the orbitals or slight distortion can give a site a gradient or an asymmetry that the structure's symmetry forbids.", "The remaining notes are on the crystal's structure and ground state.", "In our tests on oxides, the gap in r²SCAN with a U missed measured ones by 0.5 eV on average, and was about as often too wide as too narrow.", "r²SCAN+U can choose the wrong magnetic order, or give one to a crystal that really has none.", "With a U, an order of the d orbitals can distort a crystal far more than it really does."], "caution": "The crystal's structure or ground state is in some doubt; see the notes after the results.", "values": {"sites": {"Sb": {"isomer_shift_mm_per_s": 8.27, "quadrupole_coupling_mm_per_s": -3.25, "Vzz_1e21_V_per_m2": 7.41, "asymmetry": 0, "Vzz_axis": "along c (towards a neighbouring O)", "contact_hyperfine_field_T": null}}}, "structure": {"cell": {"a": 5.66, "c": 7.743}, "sites": [["Sr", "4d", 0, 0.5, 0.25], ["Co", "2a", 0, 0, 0], ["Sb", "2b", 0, 0, 0.5], ["O", "4e", 0, 0, 0.2435], ["O", "8h", 0.2551, 0.2551, 0]], "relaxed_in": "r²SCAN+U (U = 2.3 eV on Co)", "starting_structure": "a calculated one from the Open Quantum Materials Database"}, "ground_state": {"method": "r²SCAN+U", "program": "dft", "energy_above_hull_meV_per_atom": 12, "magnetic_order": "antiferromagnetic", "kind_of_order_is_decided_in_this_method": false}, "notes_on_the_results": {"notes": ["At Sb the calculation gives a contact hyperfine field of size 26.5 T.", "By Löwdin's projections, Sb's valence shell holds 0.90 s and 1.79 p electrons, of which the p orbital along the axis of Vzz holds 0.59 electrons, and the two across it 0.60 each on average. These counts move charge from anions to cations, so they compare only between sites with like neighbours, and to about 0.03 electron. In our tests an imbalance of under 0.2 electron followed the gradient poorly. In a few test crystals an s electron was worth about −19 mm/s of shift, and a p electron +1.", "The remaining notes are on the crystal's structure and ground state.", "The crystal's relaxation began in space group Fm-3m with 10 atoms in the primitive cell, and didn't keep that symmetry.", "Another structure of this formula, one from the Materials Project in space group C2/m, lies 7 meV per atom below the crystal.", "The electrons with a U may settle in several states, and this is the lowest that a search found in this cell."]}, "run_times": {"this_property": ["r²SCAN single point (20 atoms, 36 k-points, spin-polarised): 33 s on 4 vCPUs (Intel Xeon).", "r²SCAN single point, 2 runs (20 atoms, 150 k-points, spin-polarised): 24 to 28 s each on 16 vCPUs (Intel Xeon).", "r²SCAN single point with electric field gradients (20 atoms, 150 k-points, spin-polarised): 24 s on 16 vCPUs (Intel Xeon).", "Together these used 22 vCPU-minutes."]}}